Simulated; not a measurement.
{"formula": "MgTiCuIn", "space_group": "P4mm", "property": "optical response and colour of a metal", "method": {"name": "r²SCAN", "program": "dft", "known_error": "In our tests on 21 metals, its reflectance near 633 nm missed the measured one by 4 percentage points in the median, but by 19 to 28 in copper, TiN and AuAl₂, and in an earlier test by 38 in VN."}, "notes": ["The spectrum is that of independent particles, without local fields or spin–orbit coupling. The free electrons' damping isn't calculated, but taken as 0.1 eV. The transitions between bands are smeared by 0.1 eV, and their lifetimes, which would smooth peaks and dips, are left out.", "A reflectance is a flat surface's at normal incidence, and the colour is that of its mirror reflection in daylight. They and ε are means over polarisations. The film is free-standing and has that mean ε, and the sunlight is AM1.5G. The sphere is far smaller than the wavelength, and a value for a range is a mean over photon energy.", "r²SCAN puts the filled d bands of Cu too high, so any transitions from them begin too low, in a true metal by some tenths of an eV. These are the figures of the magnetic order that is given, and can change much with that order. The plasma energy and colour can be far off if the moments are false.", "The lowest plasmon is taken as the first energy at which ε₁ rises through zero with an ε₂ under 2, or under 5 if that zero is sharp. The strongest peak of energy loss can lie far higher. Over 8 eV ε₁ often grazes zero, so the plasmon can be many eV wide, and another zero could have counted. Its energy hasn't been tested against measurement.", "The remaining notes are on the crystal's structure and ground state.", "r²SCAN can give a metal moments that are too large, or that the real one lacks, and can choose the wrong order."], "caution": "The crystal's structure or ground state is in some doubt; see the notes after the results.", "structure": {"cell": {"a": 3.05, "c": 7.575}, "sites": [["Mg", "1a", 0, 0, 0], ["Ti", "1a", 0, 0, 0.4157], ["Cu", "1b", 0.5, 0.5, 0.2138], ["In", "1b", 0.5, 0.5, 0.6974]], "relaxed_in": "r²SCAN", "starting_structure": "a calculated one from the Alexandria database"}, "values": {"unscreened_plasma_energy_of_free_electrons_eV": 4.13, "least_unscreened_plasma_energy_over_polarisations_eV": 3.48, "polarisation_of_plasmon_and_onset": "across c", "lowest_plasmon_eV": 13.22, "interband_onset_eV": null, "reflectance_percent": {"450 nm": 56, "550 nm": 53, "633 nm": 56, "650 nm": 55}, "permittivity_at_633_nm": {"ε1": 5.3, "ε2": 27}, "interband_ε2": {"0.5 eV": 43, "0.75 eV": 38, "1 eV": 33, "1.25 eV": 24, "1.5 eV": 20, "2 eV": 26, "3 eV": 23, "5 eV": 6.4}, "colour_CIELAB": {"L*": 79, "a*": 2, "b*": -1, "C*": 2}, "sunlight_absorbed_by_an_opaque_piece_percent": 43, "daylight_through_a_10_nm_film_percent": 18, "width_of_hyperbolic_range_eV": 0.0, "absorption_of_a_small_sphere_in_water_um2_per_um3": {"400 to 700 nm": 10, "700 to 1350 nm": 5.2}, "mean_interband_ε2_from_800_to_2500_nm": 31}, "ground_state": {"method": "r²SCAN", "program": "dft", "energy_above_hull_meV_per_atom": 42, "magnetic_order": "ferromagnetic", "kind_of_order_is_decided_in_this_method": false}, "notes_on_the_results": {"notes": ["The free electrons' plasma energy is 4.13 eV (4.4 across c and 3.5 along c). The plasmon is given for light polarised across c, where the crystal conducts best. That polarisation's ε₁ first rises through zero at 1.32 eV, but with an ε₂ of 21 that is too damped to count as a plasmon. The lowest zero that is sharp, or has little loss, is the plasmon at 13.22 eV.", "Up to 8 eV, the mean ε₂ of the transitions between bands has a local peak of 27 at 1.9 eV. For light polarised across c, the ε₂ of the transitions between bands is already over 1 at 0.3 eV, the lowest energy that is looked at, so no onset is given. A clear window, in which it stays under 1 just above the plasmon, is looked for only where the plasmon lies under 5 eV.", "At 633 nm, depending on the polarisation, it reflects 56% across c and 54% along c, a contrast of 2 points.", "The absorption of a small sphere of it in water has no strong, clear peak between 0.5 and 5 eV, but rises to 70 μm² per μm³ by 5 eV. The sphere's plasmon needs ε₁ near −3.5 and a small ε₂.", "From 0.61 eV to 1.31 eV, ε₁ is negative for one polarisation and positive for another, and that is the widest of several such stretches. But to count as hyperbolic it has to be larger in size than ε₂ in both, and no such range is 0.05 eV wide. Within that stretch it comes nearest at 1.15 eV, where ε is −7.2 + 25i across c and 8.5 + 30i along c.", "The remaining notes are on the crystal's structure and ground state.", "The magnetic order is undecided, since the lowest states are too close to rank with confidence."]}, "run_times": {"this_property": ["r²SCAN single point with independent-particle optics (4 atoms, 3,072 k-points, 1,536-point k-mesh for the optics, 55 bands, k·p interpolation between the k-points, spin-polarised): 2.2 min on 4 vCPUs (AMD EPYC)."]}}